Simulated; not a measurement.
{"formula": "AuSCl", "space_group": "P-1", "property": "refractive index and optical absorption", "method": {"name": "r²SCAN+rVV10 by independent particles, moved to HSE06's gap, without excitons, local fields, phonons or spin–orbit coupling", "program": "dft", "known_error": "In our tests on 54 crystals with direct gaps over 1.2 eV, it missed the refractive index measured below the gap by 3% on average, while Abbe numbers were about a quarter too high, and absorption near the edge was often only half the measured."}, "notes": ["Local fields would lower the index and the absorption most for light polarised perpendicular to its layers. In our tests on four layered semiconductors, that index less the one within the layers was 0.2 to 0.6 too high, so a large birefringence may be half the real one, and a small one many times too small or of the wrong sign. If p, d or f levels of Au form a band edge, spin–orbit coupling mixes them, which can shrink the spread between polarisations.", "The onsets share the error of HSE06's gap. In our tests on 150 semiconductors to which it gave 1 to 4 eV, HSE06 missed the measured gap by 0.3 eV on average, and was up to about 1 eV too narrow in ionic ones.", "Coordinates of k are in the reciprocal axes of the conventional cell."], "caution": "Some of these results are doubtful; see the notes after them.", "values": {"refractive_index_at_long_wavelengths": 2.85, "electronic_permittivity": 8.14, "refractive_index_at_589_nm": 2.86, "refractive_index_at_589_nm_by_polarisation": {"at 39° from c": 2.56, "at 40° from b": 2.78, "at 40° from a": 3.25}, "birefringence_at_long_wavelengths": 1.06, "birefringence_at_589_nm": 0.687, "abbe_number": null, "onset_of_direct_absorption_at_1_per_μm_eV": 1.32, "onset_above_band_gap_eV": 0.28, "onset_of_direct_absorption_at_10_per_μm_eV": 1.65, "direct_absorption_at_589_nm_per_μm": 27, "efficiency_of_an_ideal_solar_cell_0.5_μm_thick_by_direct_absorption_percent": 24.0}, "structure": {"cell": {"a": 5.425, "b": 5.715, "c": 5.234, "alpha": 116.7, "beta": 87.05, "gamma": 102.76}, "sites": [["Au", "1a", 0, 0, 0], ["Au", "1e", 0.5, 0.5, 0], ["S", "2i", 0.0953, 0.4717, 0.1507], ["Cl", "2i", 0.3043, 0.1141, 0.355]], "relaxed_in": "r²SCAN+rVV10", "starting_structure": "a calculated one from the Alexandria database"}, "ground_state": {"method": "r²SCAN+rVV10", "program": "dft", "energy_above_hull_meV_per_atom": 16, "magnetic_order": "none"}, "notes_on_the_results": {"notes": ["Every transition is moved up by 0.55 eV, which makes the least direct gap 1.31 eV, as in HSE06. The band gap in HSE06 is 1.04 eV, and without phonons nothing is absorbed between the two.", "The transition across r²SCAN+rVV10's least direct gap, at the zone-boundary point k = (0, 0.5, 0), is allowed: its Kane energy 2|p|²/m is 1.73 eV, as a mean over polarisations.", "Some polarisation reaches 1 per μm at 1.31 eV, and at 1.72 eV all of them do, a spread of 0.41 eV. The first polarisation lies at 40° from b and the last at 14° from a, 87° apart.", "Up to 8 eV, the mean ε₂, smoothed by 0.1 eV, has peaks of 7.9 at 1.9 eV and 6.5 at 6.5 eV.", "Light of 589 nm lies above the direct gap, so the index there is the real part of a complex one, which we haven't tested and which can change fast with the wavelength. The mean index doesn't rise from 656 nm to 486, where it is 3.21 and 2.33, so it has no Abbe number.", "Sunlight (AM1.5G) offers 46.1 mA/cm² above the band gap of 1.04 eV, of which a film 500 nm thick on a mirror, with no reflection at its front, absorbs 35.2 by direct transitions. With only the radiative loss of a perfect absorber with that gap, a film's efficiency would be 24.0%.", "Spin–orbit coupling, which is left out, narrows the least direct gap by 0.09 eV, and may move the onsets by as much.", "The remaining notes are on the crystal's structure and ground state.", "The crystal lies 16 meV per atom above another structure of this formula, one built by analogy with a form of AuOCl, in space group R-3.", "In r²SCAN+rVV10, a gap as narrow as this crystal's is often half the real one, or less."]}, "run_times": {"this_property": ["HSE06 single point with band energies (6 atoms, 120 k-points, bands at 4 k-points): 13 s on 16 vCPUs (AMD EPYC).", "r²SCAN+rVV10 single point with independent-particle optics (6 atoms, 252 k-points, 59 bands, k·p interpolation between the k-points): 45 s on 4 vCPUs (AMD EPYC).", "r²SCAN+rVV10 single point with independent-particle optics (6 atoms, 252 k-points, 1 k-point for the optics, 10 empty bands): 10 s on 16 vCPUs (AMD EPYC).", "Together these used 9.1 vCPU-minutes."]}}